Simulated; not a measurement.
{"material": "C2/m CoGe(100) on I4₁/amd Sn(100)", "family": "joints between two conductors", "design": {"substrate": "Sn", "film": "CoGe", "fit": 1}, "method": "One abrupt interface between two stoichiometric slabs in vacuum, at 0 K, with the film strained to the substrate. Indices are on the axes of each space group's standard setting. Each crystal was relaxed beforehand in r²SCAN+rVV10 in VASP. The learned potential PET-MAD ranked its faces and endings, and with D3 chose the arrangement, and but for magnetic metals and some other magnets set the film's thinning and inner displacements and each slab's far face, which DFT holds as they are. r²SCAN+rVV10 in our DFT code (PAW, 480 eV, dipole correction) relaxed up to 6 Å on each side of the interface, and the same atoms of each slab alone, for up to three pairs of endings. The values are those of the pair with the highest work of separation less the cost of its two cuts, which is the potential's less what the bare slabs gain in DFT.", "check_against_measurements": {"summary": "The works were compared with published values for 30 pairs. The 6 pairs of solid elements, whose values rest on estimated surface energies, were 0.27 J/m² off (root mean square), but the 24 of a metal on a carbide, nitride or boride, mostly measured as liquid drops and then raised by 28% (the median by which the solid metals' calculated surface energies exceed their liquids' measured surface tensions), were 1.3 J/m² too high on average, and their differences hardly beat predicting none (1.15 against 1.26 J/m²). The work functions of 41 faces, nearly all of elements, were 0.31 eV off, and 0.11 eV too low on average. Works between other compounds, and the distance, are unchecked. About a fifth of the library was added after this comparison: most of its magnets, ordered alloys and semimetals, every crystal of over 24 atoms, and those with Pr, Nd or a noble gas.", "properties": {"work of separation": {"bar": "missed, with an error in a change of 1.18 J/m², against a bar of 0.45 and 1.44 for predicting no change", "least_change_taken_as_resolved": "1.45 J/m²"}, "contact potential": {"bar": "missed, with an error in a change of 0.41 eV, against a bar of 0.30 and 0.82 for predicting no change", "least_change_taken_as_resolved": "0.45 eV"}}}, "warnings": ["Nothing tests how far the two crystals would react in time, or whether this interface could be grown. Other faces, endings or oxygen contents can give very different values."], "caution": "Some of these results are doubtful; see the notes after them.", "substrate": {"formula": "Sn", "space_group": "I4_1/amd", "lattice_lengths_A": [5.836, 5.836, 3.185], "face": "(100)", "cells_in_the_ending": 1, "outer_planes_before_relaxing": "Sn₂, Sn₂ at 2.9 Å", "bare_work_function_eV": 4.08}, "film": {"formula": "CoGe", "space_group": "C2/m", "lattice_lengths_A": [11.555, 3.704, 4.861], "face": "(100)", "cells_in_the_ending": 1, "outer_planes_before_relaxing": "CoGe, CoGe at 1.4 Å, Ge at 2.8 Å", "on_the_relaxed_bare_face": "each element's outermost atom lies at a depth of 0.0 Å for Ge and 0.3 Å for Co", "note": "The lattice lengths are the unstrained crystal's, and the bare levels the strained film's.", "bare_work_function_eV": 4.73}, "fit": "4 cells of CoGe(100) on 4 of Sn(100), with [011] along [001], in 74.4 Å² and 128 atoms; the film is strained by +4.4% and −1.1% in the plane and −1.5% along its normal", "values": {"work_of_separation_J_per_m2": 1.87, "shortest_distance_across_A": 2.58, "contact_potential_eV": 0.65}, "standard_errors": {}, "definitions": {"work_of_separation_J_per_m2": "The energy to part the interface into two relaxed slabs, with the film still strained.", "shortest_distance_across_A": "The shortest distance between an atom of the substrate and one of the film.", "contact_potential_eV": "The film's work function less the substrate's, on the bare faces that join."}, "search": ["the learned potential PET-MAD, with D3's dispersion, relaxed 32 placings of 2 pairs of endings, and has a work of separation of 1.98 J/m² for this one", "Sn ends, before relaxing and in one cell of its face, in Sn₂, Sn₂ at 2.9 Å", "CoGe ends, before relaxing and in one cell of its face, in CoGe, CoGe at 1.4 Å, Ge at 2.8 Å"], "other_endings": ["in the same DFT with CoGe ending in Ge, Co₂ at 0.8 Å, Ge at 1.6 Å, CoGe at 3.0 Å, which ranks 0.07 J/m² behind: contact potential +0.59 eV and work of separation 1.81 J/m², with a bare work function of 4.67 eV for CoGe and Co–Sn nearest across (its joined cell's furthest atom, of Sn, moved 1.06 Å; less sure, for a slab that may have changed form)"], "bonding": "shortest distance across 2.58 Å (Co–Sn, the film's atom first); contacts within 1.17 times their covalent radii and 0.7 Å of both atoms' shortest: Co–Sn 21.5 per nm² at 2.58–2.95 Å, Ge–Sn 13.4 per nm² at 2.75–3.02 Å", "structure": {"cell_A": [[-6.371, 0.0, 0.0], [-3.185, -11.673, 0.0], [0.0, 0.0, 40.32]], "symbols": "Sn Sn Sn Sn Sn Sn Sn Sn Sn Sn Sn Sn Sn Sn Sn Sn Sn Sn Sn Sn Sn Sn Sn Sn Sn Sn Sn Sn Sn Sn Sn Sn Ge Co Co Ge Ge Co Co Ge Ge Co Co Ge Ge Co Co Ge Ge Co Co Ge Ge Co Co Ge Ge Co Co Ge Ge Co Co Ge Ge Co Co Ge Ge Co Co Ge Ge Co Co Ge Ge Co Co Ge Ge Co Co Ge Ge Co Co Ge Ge Co Co Ge Ge Co Co Ge Ge Co Co Ge Ge Co Co Ge Ge Co Co Ge Ge Co Co Ge Ge Co Co Ge Ge Co Co Ge Ge Co Co Ge Ge Co Co Ge", "substrate_atoms": 32, "positions_from_the_learned_potential_A": [[-3.62, -2.91, 7.23], [-6.81, -5.83, 7.27], [-5.42, -5.84, 9.99], [-4.95, -2.92, 9.97], [-4.03, -2.92, 12.88], [-6.58, -5.83, 12.99], [-4.74, -5.68, 15.52], [-5.34, -2.73, 16.32], [-6.81, -2.91, 7.23], [-3.62, -5.83, 7.27], [-2.24, -5.84, 9.99], [-1.76, -2.92, 9.97], [-7.08, -2.91, 12.95], [-3.25, -5.82, 12.83], [-7.62, -5.84, 16.37], [-2.42, -3.17, 15.52], [-3.62, -8.75, 7.23], [-6.81, -11.67, 7.27], [-2.24, -0.0, 9.99], [-4.95, -8.76, 9.97], [-3.8, -8.73, 12.92], [-3.32, -0.05, 12.99], [-2.79, -0.02, 16.29], [-3.94, -8.58, 16.3], [-6.81, -8.75, 7.23], [-3.62, -11.67, 7.27], [-5.42, -0.0, 9.99], [-8.13, -8.76, 9.97], [-6.87, -8.76, 12.8], [-3.46, -11.66, 12.77], [-9.32, -11.44, 15.61], [-7.42, -9.0, 15.61], [-4.82, -0.91, 33.09], [-5.06, -3.07, 32.43], [-0.65, -1.64, 32.46], [-2.82, -2.37, 31.8], [-6.06, -2.33, 30.41], [-4.07, -3.77, 30.25], [-5.67, -0.28, 29.17], [-3.68, -1.73, 29.01], [-0.55, -1.68, 27.73], [-4.7, -0.96, 26.94], [-2.71, -2.42, 26.94], [-4.88, -3.16, 26.15], [-5.72, -0.23, 24.87], [-3.71, -1.68, 24.71], [-3.7, -4.04, 23.55], [-5.68, -2.58, 23.4], [-2.54, -2.54, 22.12], [-6.69, -1.81, 21.32], [-4.7, -3.29, 21.34], [-4.48, -1.1, 20.66], [-3.73, -3.93, 19.25], [-5.65, -2.54, 19.09], [-3.2, -2.05, 17.82], [-5.26, -0.46, 18.11], [-7.21, -3.83, 33.09], [-7.45, -5.98, 32.43], [-3.03, -4.56, 32.46], [-5.21, -5.29, 31.8], [-2.08, -5.24, 30.41], [-6.46, -6.69, 30.25], [-1.69, -3.2, 29.17], [-6.07, -4.65, 29.01], [-2.94, -4.59, 27.73], [-7.09, -3.88, 26.94], [-5.1, -5.34, 26.94], [-7.27, -6.08, 26.15], [-1.74, -3.15, 24.87], [-6.1, -4.6, 24.71], [-6.09, -6.96, 23.55], [-1.7, -5.5, 23.4], [-4.92, -5.46, 22.12], [-2.71, -4.73, 21.32], [-7.09, -6.21, 21.34], [-6.87, -4.02, 20.64], [-6.14, -6.86, 19.24], [-1.67, -5.47, 19.1], [-5.62, -4.91, 17.88], [-1.26, -3.4, 18.08], [-3.23, -6.74, 33.09], [-3.46, -8.9, 32.43], [-5.42, -7.48, 32.46], [-7.6, -8.21, 31.8], [-4.47, -8.16, 30.41], [-8.84, -9.61, 30.25], [-4.08, -6.12, 29.17], [-2.08, -7.56, 29.01], [-5.33, -7.51, 27.73], [-3.11, -6.8, 26.94], [-7.49, -8.26, 26.94], [-3.28, -9.0, 26.15], [-4.13, -6.07, 24.87], [-2.12, -7.52, 24.71], [-8.48, -9.88, 23.55], [-4.08, -8.41, 23.4], [-7.32, -8.38, 22.12], [-5.11, -7.65, 21.33], [-3.12, -9.12, 21.33], [-2.9, -6.94, 20.64], [-8.57, -9.78, 19.25], [-4.14, -8.38, 19.08], [-8.14, -7.87, 17.85], [-3.68, -6.29, 18.1], [-5.62, -9.66, 33.09], [-2.67, -0.15, 32.43], [-7.81, -10.4, 32.46], [-3.62, -11.12, 31.8], [-6.86, -11.08, 30.41], [-1.68, -0.85, 30.25], [-6.46, -9.04, 29.17], [-4.47, -10.48, 29.01], [-7.72, -10.43, 27.73], [-5.5, -9.71, 26.94], [-3.51, -11.17, 26.94], [-2.49, -0.25, 26.15], [-6.52, -8.99, 24.87], [-4.51, -10.44, 24.71], [-1.31, -1.12, 23.55], [-6.47, -11.33, 23.4], [-3.34, -11.29, 22.12], [-7.5, -10.56, 21.32], [-2.31, -0.37, 21.34], [-5.29, -9.86, 20.64], [-1.36, -1.03, 19.24], [-6.47, -11.32, 19.09], [-4.07, -10.75, 17.89], [-6.14, -9.24, 18.08]], "relaxed_positions_A": [[-3.62, -2.91, 7.23], [-6.81, -5.83, 7.27], [-5.42, -5.84, 9.99], [-4.95, -2.92, 9.97], [-4.04, -2.91, 12.96], [-6.72, -5.85, 13.06], [-4.8, -5.77, 15.54], [-5.27, -2.78, 16.36], [-6.81, -2.91, 7.23], [-3.62, -5.83, 7.27], [-2.24, -5.84, 9.99], [-1.76, -2.92, 9.97], [-7.01, -2.91, 12.91], [-3.36, -5.81, 12.84], [-7.67, -5.79, 16.38], [-2.31, -3.02, 15.51], [-3.62, -8.75, 7.23], [-6.81, -11.67, 7.27], [-2.24, -0.0, 9.99], [-4.95, -8.76, 9.97], [-3.8, -8.72, 12.93], [-3.33, -0.04, 12.96], [-2.77, 0.0, 16.27], [-3.92, -8.61, 16.28], [-6.81, -8.75, 7.23], [-3.62, -11.67, 7.27], [-5.42, -0.0, 9.99], [-8.13, -8.76, 9.97], [-6.86, -8.77, 12.79], [-3.46, -11.65, 12.79], [-9.27, -11.49, 15.63], [-7.39, -8.96, 15.63], [-4.85, -0.89, 33.14], [-5.08, -3.05, 32.48], [-0.67, -1.63, 32.51], [-2.85, -2.35, 31.85], [-6.09, -2.31, 30.47], [-4.09, -3.76, 30.31], [-5.69, -0.27, 29.22], [-3.7, -1.71, 29.06], [-0.58, -1.66, 27.78], [-4.73, -0.94, 26.99], [-2.74, -2.41, 27.0], [-4.9, -3.15, 26.2], [-5.74, -0.22, 24.92], [-3.74, -1.67, 24.77], [-3.72, -4.03, 23.61], [-5.7, -2.56, 23.46], [-2.55, -2.53, 22.19], [-6.71, -1.8, 21.36], [-4.71, -3.28, 21.39], [-4.49, -1.09, 20.72], [-3.74, -3.91, 19.29], [-5.66, -2.54, 19.15], [-3.19, -2.02, 17.87], [-5.25, -0.47, 18.16], [-7.23, -3.81, 33.14], [-7.47, -5.97, 32.48], [-3.06, -4.55, 32.51], [-5.24, -5.27, 31.85], [-2.11, -5.23, 30.47], [-6.48, -6.67, 30.31], [-1.71, -3.19, 29.22], [-6.09, -4.63, 29.06], [-2.97, -4.58, 27.78], [-7.12, -3.86, 26.99], [-5.13, -5.32, 27.0], [-7.29, -6.07, 26.2], [-1.76, -3.13, 24.92], [-6.13, -4.58, 24.77], [-6.11, -6.94, 23.61], [-1.72, -5.48, 23.46], [-4.94, -5.45, 22.18], [-2.72, -4.72, 21.36], [-7.11, -6.2, 21.38], [-6.87, -4.02, 20.7], [-6.17, -6.85, 19.28], [-1.7, -5.46, 19.15], [-5.65, -4.9, 17.92], [-1.26, -3.39, 18.13], [-3.25, -6.73, 33.14], [-3.49, -8.89, 32.48], [-5.45, -7.47, 32.51], [-7.63, -8.19, 31.85], [-4.5, -8.15, 30.47], [-8.87, -9.59, 30.31], [-4.1, -6.1, 29.22], [-2.11, -7.55, 29.06], [-5.36, -7.5, 27.78], [-3.14, -6.78, 26.99], [-7.52, -8.24, 27.0], [-3.31, -8.99, 26.2], [-4.15, -6.05, 24.92], [-2.15, -7.5, 24.77], [-8.5, -9.86, 23.61], [-4.11, -8.4, 23.46], [-7.34, -8.37, 22.19], [-5.12, -7.64, 21.37], [-3.13, -9.11, 21.38], [-2.91, -6.93, 20.69], [-8.59, -9.76, 19.29], [-4.17, -8.37, 19.13], [-8.18, -7.85, 17.86], [-3.71, -6.29, 18.13], [-5.64, -9.65, 33.14], [-2.69, -0.13, 32.48], [-7.84, -10.38, 32.51], [-3.64, -11.11, 31.85], [-6.89, -11.07, 30.47], [-1.7, -0.84, 30.31], [-6.49, -9.02, 29.22], [-4.5, -10.47, 29.06], [-7.74, -10.42, 27.78], [-5.53, -9.7, 26.99], [-3.54, -11.16, 27.0], [-2.51, -0.23, 26.2], [-6.54, -8.97, 24.92], [-4.54, -10.42, 24.77], [-1.33, -1.11, 23.61], [-6.5, -11.32, 23.46], [-3.35, -11.28, 22.18], [-7.51, -10.55, 21.35], [-2.32, -0.36, 21.39], [-5.3, -9.85, 20.7], [-1.37, -1.01, 19.29], [-6.47, -11.3, 19.15], [-4.06, -10.76, 17.91], [-6.16, -9.24, 18.11]], "largest_force_eV_per_A": 0.024}, "notes_on_the_results": {"warnings": ["The joined cell has rearranged, moving an atom of Sn in Sn by 1.2 Å, and another search could end elsewhere.", "In the joined cell, through much of the slab of Sn, some distances between neighbours have changed by about 0.4 Å beyond any strain, so it may no longer have the structure that is named."]}, "run_times": ["structure search with the learned potential PET-MAD and D3 (128 atoms): 289 s on 16 vCPUs (AMD EPYC).", "r²SCAN+rVV10 relaxation of a slab in our DFT code, 5 runs (32 to 128 atoms): 47 to 1,331 s each on 16 vCPUs (Intel Xeon).", "r²SCAN+rVV10 single point of a slab in our DFT code, 2 runs (128 atoms): 237 to 302 s each on 60 vCPUs (Intel Xeon).", "r²SCAN+rVV10 single point of a slab in our DFT code, 3 runs (32 to 96 atoms): 46 to 440 s each on 16 vCPUs (Intel Xeon)."]}